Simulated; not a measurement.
{"formula": "Ti4NiAu", "space_group": "P4/mmm", "property": "magnetocrystalline anisotropy and orbital moments", "method": {"name": "r²SCAN with spin–orbit coupling, in the projected form, by second variation, summed by tetrahedra", "program": "dft", "known_error": "On 20 ferromagnetic metals in our tests, given their measured structures and orders, it had the measured easy direction for 16 and the anisotropy constant within a factor of two for 10, but another order can reverse its sign. r²SCAN has no unique form for spins that can tilt. On 60 random magnets with small cells, in the DFT code but with smearing, older PAW data and coarser k-meshes, the spin–orbit part in its multicollinear form, which we trust less, differed from the projected form's by a median of 21%, and had the other sign for 6. In the projected form, second variation came within 10% of self-consistent runs for 56 of the 58 of those that had both."}, "notes": ["With so heavy an element, second variation can be a third off a self-consistent result.", "The anisotropy is for 0 K, and includes the dipolar energy. We haven't tested the orbital moments against measurements."], "caution": "The crystal's structure or ground state is in some doubt; see the notes after the results.", "structure": {"cell": {"a": 2.99, "c": 10.559}, "sites": [["Ti", "2g", 0, 0, 0.3187], ["Ti", "2h", 0.5, 0.5, 0.1447], ["Ni", "1a", 0, 0, 0], ["Au", "1d", 0.5, 0.5, 0.5]], "relaxed_in": "r²SCAN", "starting_structure": "a calculated one from the Open Quantum Materials Database"}, "values": {"anisotropy_constant_MJ_per_m3": -0.012, "anisotropy_energy_meV_per_magnetic_atom": -0.0023, "easy_plane_at_right_angles_to": "c", "direction_is_clear_of_the_k_point_error": false, "orbital_moments_μB": {"spins along c": {"Ni": 0.009}, "spins along a": {"Ni": 0.024}}}, "ground_state": {"method": "r²SCAN", "program": "dft", "energy_above_hull_meV_per_atom": 64, "magnetic_order": "antiferromagnetic", "kind_of_order_is_decided_in_this_method": false}, "notes_on_the_results": {"notes": ["In the calculated order, spins are opposed in all of the Ni–Ni pairs at 2.99 Å and in all of the Ti1–Ti1 pairs at 2.99 Å. An element's sites are numbered as they come in the structure. The real crystal's pattern can be another.", "Spin–orbit coupling is added to the collinear state by second variation. In r²SCAN the spin moments within atomic spheres are Ti1 ±0.20, Ni ±0.33 μB. The magnetic atoms are taken to be those of Ti1 and Ni.", "The spins come out lying in the plane at right angles to c. Along c they cost 0.0023 meV per magnetic atom more, so K = −0.0116 MJ/m³, to within about 0.0070 from the k-points and how they are summed. K is too near its error, so which direction is easier isn't settled.", "In meV per magnetic atom, the energy along a less that along c is made of −0.0032 from spin–orbit coupling in second variation with smearing, +0.0003 from removing the smearing and +0.0006 from the dipolar fields between the atoms (without a sample's shape). Half the change in each element's spin–orbit energy is Ti +0.0003, Ni −0.0029, Au +0.0002. That splits what two elements cause together equally between them, and would add up to the first part if second order were exact.", "Orbital moments are means over a site's atoms, projected on orthogonalised (Löwdin) atomic orbitals, in second variation, and positive where parallel to the atom's spin.", "The dipolar part is summed over the spin density of the run without spin–orbit coupling. It leaves out each atom's field on itself, taking an atom to be all the points that lie nearest to it.", "In its projected form, r²SCAN sees the spin density only along the direction that is being tested, so a tilt of the spins away from that direction has no exchange field.", "The finest k-mesh has 1,600 points. The directions' energies are summed on it by tetrahedra, which have no smearing but converge more slowly with the k-mesh. The density, the spin and orbital moments and the elements' shares have a Gaussian smearing of 0.1 eV. The PAW data and the cutoff, of 528 eV, are the defaults of the DFT code.", "The remaining notes are on the crystal's structure and ground state.", "The magnetic order is undecided, since the lowest states are too close to rank with confidence. Only some starts reach its moments, and DFT often gives such a metal moments that the real one lacks, so this one's may not be real."]}, "run_times": {"this_property": ["r²SCAN single point (12 atoms, 200 k-points, spin-polarised): 31 s on 4 vCPUs (Intel Xeon).", "NumPy and SciPy, dipolar sum over the spin density: 7 s on 4 vCPUs (Intel Xeon).", "r²SCAN single point with force-theorem magnetic anisotropy, continued from the converged state (12 atoms, 200 k-points, 1,600-point k-mesh for the non-self-consistent bands, spin-polarised): 3.8 min on 4 vCPUs (Intel Xeon).", "Together these used 18 vCPU-minutes."]}}